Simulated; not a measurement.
{"formula": "Li2NpHfO6", "space_group": "P2_1/c", "property": "effective masses", "method": {"name": "r²SCAN without spin–orbit coupling or phonons, as the bare bands' conductivity masses, averaged over each edge's carriers at 300 K", "program": "The DFT code and BoltzTraP2 26.3.1"}, "notes": ["A carrier's mass is the harmonic mean over directions.", "The distance to the next band is the least at one k-point, among the states within 0.1 eV of the edge.", "The moments are held in their order, which a real crystal may have lost at 300 K. Another order, even of nearly the same energy, can halve or double a heavy mass.", "Values are capped at 50 mₑ. A heavier mass is only rough, and the interpolation's noise can make it far too light.", "In reality an actinide's 5f bands are much changed by spin–orbit coupling and by correlation, which are left out, so the figures for any edge that is made of them are only a rough guide.", "The remaining notes are on the crystal's structure and ground state.", "A partly filled 5f shell has several states in r²SCAN, and a calculation can end in one that is up to 0.1 eV per atom above the lowest, with another gap and another ranking of the magnetic orders.", "The ground state's moments on neptunium are the spins alone, without the orbital moments that spin–orbit coupling brings. The real moments on neptunium, and their order, may be quite different, or they may vanish.", "r²SCAN puts the filled 5f levels of neptunium too high and the empty ones too low, so the real gap may be much wider than r²SCAN's, as it was by 1.5 to 2 eV in our tests of three dioxides.", "With spin–orbit coupling a gap in r²SCAN is usually too narrow, so it needn't be nearer the real one than the gap without.", "r²SCAN can choose the wrong magnetic order, or give one to a crystal that really has none."], "caution": "Some of these results are doubtful; see the notes after them.", "structure": {"cell": {"a": 5.322, "b": 5.635, "c": 9.463, "beta": 124.22}, "sites": [["Li", "4e", 0.247, 0.0198, 0.7496], ["Np", "2a", 0, 0, 0], ["Hf", "2d", 0.5, 0, 0.5], ["O", "4e", 0.1213, 0.5357, 0.7495], ["O", "4e", 0.2403, 0.1881, 0.5636], ["O", "4e", 0.3844, 0.6855, 0.5647]], "relaxed_in": "r²SCAN", "starting_structure": "a calculated one from the Alexandria database"}, "values": {"electron_mass_mₑ": 5.1, "electron_masses_by_direction_mₑ": {"along b": 4.7, "at 12° from the normal to the ab plane": 5.0, "at 12° from a": 5.5}, "electron_density_of_states_mass_mₑ": 7.9, "effective_density_of_conduction_states_at_300_K_per_cm3": 5.5e+20, "distance_to_the_next_conduction_band_of_its_spin_eV": 0.0, "hole_mass_mₑ": "over 50", "hole_masses_by_direction_mₑ": {"at 16° from c": "over 50", "along b": "over 50", "at 16° from the normal to the bc plane": "over 50"}, "hole_density_of_states_mass_mₑ": 42, "effective_density_of_valence_states_at_300_K_per_cm3": 6.8e+21, "distance_to_the_next_valence_band_of_its_spin_eV": 0.0}, "ground_state": {"method": "r²SCAN", "program": "dft", "energy_above_hull_meV_per_atom": 65, "magnetic_order": "antiferromagnetic"}, "notes_on_the_results": {"notes": ["Holes: 2500 mₑ at 16° from c, 3800 along b and 5700 at 16° from the normal to the bc plane, with a harmonic mean of 3500. Their density-of-states mass, with all bands and valleys, is 42.0 mₑ. At the edge's own wavevector, the next band of its spin lies 0.01 eV lower. Among the states within 0.1 eV of the edge, that vertical distance falls to zero.", "The gap of these bands, 2.14 eV, is well under HSE06's, 3.94, so their edges may be other states than the real ones, or have other shapes.", "The magnetic cell is twice as large as the crystal's primitive cell. That folds the bands, so the next band can be the same one, brought from another wavevector.", "The remaining notes are on the crystal's structure and ground state.", "The ground state's band edges weren't searched for again with spin–orbit coupling, so its gap with that may be too wide."], "on_the_method": {"known_error": "We have no test on magnets or on bands as narrow as its electrons' and holes', whose masses depend strongly on the functional, and whose real carriers often hop as small polarons."}}, "run_times": {"this_property": ["r²SCAN single point with band energies, 8 runs (40 atoms, 96 k-points, spin-polarised): from 1.9 min (bands at 1 k-point) to 9.8 min (bands at 257 k-points) on 16 vCPUs, summing to 36 min.", "BoltzTraP2, band interpolation and Boltzmann transport (40 atoms, 30 bands, 278 irreducible k-points): 7 s on 4 vCPUs (Intel Xeon).", "Together these used 9.5 vCPU-hours."]}}